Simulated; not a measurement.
{"formula": "CuTeSeCl", "space_group": "P2_1/c", "property": "Bader charges", "method": {"name": "r²SCAN+rVV10, with Bader's analysis of the density", "program": "our DFT code", "known_error": "In our tests on over 100 crystals, our DFT code's and VASP's mean charges of an element differed by 0.01 e in the median, and by about 0.3 e at most, in perchlorates, where our DFT code's match a calculation with all the electrons."}, "notes": ["A Bader charge is not an oxidation state: in a salt it's usually smaller, and in an alloy it also counts how the atoms share the space.", "Our own script averages the atoms' charges, and gives any maximum of the density on a bond between two like atoms of a non-metal or metalloid to those atoms.", "The values leave out spin–orbit coupling.", "The remaining notes are on the crystal's structure and ground state.", "r²SCAN+rVV10 puts Cu's and Ag's filled d levels too high, so such a compound's gap is typically 0.6 to 1.1 eV too narrow, and can close."], "values": {"mean_charges_e": {"Cu": 0.5, "Te": 0.47, "Se": -0.33, "Cl": -0.65}, "mean_basin_volumes_Å3": {"Cu": 14.6, "Te": 30.1, "Se": 28.6, "Cl": 26.5}}, "structure": {"cell": {"a": 7.953, "b": 4.825, "c": 11.711, "beta": 117.33}, "sites": [["Cu", "4e", 0.1786, 0.146, 0.2472], ["Te", "4e", 0.2751, -0.005, 0.6354], ["Se", "4e", 0.4192, 0.695, 0.8485], ["Cl", "4e", 0.0845, 0.1259, 0.8815]], "relaxed_in": "r²SCAN+rVV10", "starting_structure": "a calculated one from the Open Quantum Materials Database"}, "ground_state": {"method": "r²SCAN+rVV10", "program": "our DFT code", "energy_above_hull_meV_per_atom": 0, "magnetic_order": "none"}, "run_times": {"this_property": ["Our DFT code, r²SCAN+rVV10 single point with Bader charges (16 atoms, 96 k-points): 22 s on 16 vCPUs (AMD EPYC)."]}}